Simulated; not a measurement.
{"formula": "Hf", "space_group": "P6_3/mmc", "property": "relaxed structure and ground state", "method": {"name": "r²SCAN+D4", "program": "dft", "in_general": "The crystal is relaxed with density functional theory in a plane-wave PAW code, using r²SCAN+D4, with spin. That is r²SCAN, a meta-GGA functional, with the D4 correction for dispersion forces. DFT starts from a learned potential's guess (PET-MAD or PET-OMat) where that lies near the starting structure, and from the starting structure too where the guess goes far. A few collinear magnetic orders are tried wherever a moment survives, and the relaxation keeps the starting symmetry unless such an order lowers it. All this is at 0 K, for perfectly ordered crystals, without zero-point energy, spin–orbit coupling or a Hubbard U. D4 adds an attraction between pairs of atoms, whose strength goes by their elements, their numbers of neighbours and their estimated charges, and a term for triples. For many elements the pairs' strength can change abruptly with the number of neighbours, which put steps of up to 40 meV per atom in the energies of their measured crystals as we scaled the cells. Such steps turned up with Be, Na, Mg, K, Ca, Cr, Mn, Fe, Co, Ni, Rb, Sr, Tc, Ru, Pd, In, Sn, Cs, Ba, Eu, Re, Os, Tl and Pb, though seldom with some of them. Smaller ones, of up to about 7 meV per atom, also turned up with some of the other elements, most often Mo and W."}, "values": {"volume_Å3_per_atom": 22.27, "density_g_per_cm3": 13.31, "formation_energy_eV_per_atom": 0.0, "band_gap_eV": 0.0, "magnetic_order": "none"}, "structure": {"cell": {"a": 3.194, "c": 5.041}, "sites": [["Hf", "2c", "1/3", "2/3", 0.25]], "relaxed_in": "r²SCAN+D4", "starting_structure": "a measured one from the Crystallography Open Database", "before_relaxation": {"space_group": "P6_3/mmc", "cell": {"a": 3.196, "c": 5.051}, "sites": [["Hf", "2c", "1/3", "2/3", 0.25]]}}, "measured": ["Measured at an unlisted temperature: a = 3.196 Å and c = 5.051 Å (Russell, Journal of Applied Physics 24, 232, 1953; COD 1539076). The relaxed volume is 0.3% smaller."], "notes_on_the_results": {"notes": ["Relaxed Hf: space group P6_3/mmc, 2 atoms in the primitive cell, 22.27 Å³ per atom, 13.31 g/cm³", "Neighbours: Hf has 12 Hf (6 at 3.12 and 6 at 3.19 Å) [anticuboctahedron].", "Formation energy: 0.000 eV per atom, from hcp Hf (space group P6_3/mmc).", "Magnetism: no moments. No lower state came from starting with parallel spins.", "Band gap (r²SCAN+D4): none, so it is a metal. The density of states at the Fermi level, averaged over about 0.1 eV, is 0.62 per eV per atom."]}, "run_times": {"this_calculation": ["r²SCAN+D4 single point, 3 runs (2 atoms): from 3 s (1,521 k-points, light settings) to 8 s (1,521 k-points, spin-polarised, light settings) on 4 vCPUs (AMD EPYC), summing to 15 s.", "r²SCAN+D4 relaxation, 2 runs (2 atoms): 21 s (2,560 k-points, 5 steps) and 29 s (5,733 k-points, 4 steps) on 4 vCPUs (AMD EPYC).", "r²SCAN+D4 single point with band energies (2 atoms, 1,152 k-points, bands at 356 k-points): 7 s on 4 vCPUs (AMD EPYC).", "Together these used 4.8 vCPU-minutes."]}}